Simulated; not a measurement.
{"formula": "Fe3OF5", "space_group": "Cmmm", "property": "effective masses", "method": {"name": "r²SCAN+U without spin–orbit coupling or phonons, as the bare bands' conductivity masses, averaged over each edge's carriers at 300 K", "program": "The DFT code and BoltzTraP2 26.3.1"}, "notes": ["A carrier's mass is the harmonic mean over directions.", "The distance to the next band is the least at one k-point, among the states within 0.1 eV of the edge.", "The moments are held in their order, which a real crystal may have lost at 300 K. Another order, even of nearly the same energy, can halve or double a heavy mass.", "Values are capped at 50 mₑ. A heavier mass is only rough, and the interpolation's noise can make it far too light.", "These masses can depend strongly on the U, and with the same U two codes differed by a quarter in one of our tests. Real carriers in such a crystal may hop as small polarons, which are left out.", "The remaining notes are on the crystal's structure and ground state.", "In our tests on five chlorides and bromides, the gap in r²SCAN with a U was up to 1.5 eV too narrow. We have tested no fluoride, whose gap may be several eV too narrow.", "r²SCAN+U can choose the wrong magnetic order, or give one to a crystal that really has none."], "caution": "Some of these results are doubtful; see the notes after them.", "values": {"electron_mass_mₑ": 44, "electron_masses_by_direction_mₑ": {"along c": 25, "along a": 36, "along b": "over 50"}, "electron_density_of_states_mass_mₑ": 27, "effective_density_of_conduction_states_at_300_K_per_cm3": 3.5e+21, "distance_to_the_next_conduction_band_of_its_spin_eV": 0.0, "hole_mass_mₑ": "over 50", "hole_masses_by_direction_mₑ": {"along c": "over 50", "along a": "over 50", "along b": "over 50"}, "hole_density_of_states_mass_mₑ": 23, "effective_density_of_valence_states_at_300_K_per_cm3": 2.7e+21, "distance_to_the_next_valence_band_of_its_spin_eV": 0.22}, "structure": {"cell": {"a": 6.766, "b": 19.919, "c": 3.153}, "sites": [["Fe", "2a", 0, 0, 0], ["Fe", "2c", 0.5, 0, 0.5], ["Fe", "4i", 0, 0.3292, 0], ["Fe", "4j", 0, 0.152, 0.5], ["O", "4i", 0, 0.1006, 0], ["F", "4h", 0.2093, 0, 0.5], ["F", "4i", 0, 0.229, 0], ["F", "4i", 0, 0.4288, 0], ["F", "8q", 0.2094, 0.3292, 0.5]], "relaxed_in": "r²SCAN+U (U = 2.5 eV on Fe)", "starting_structure": "a calculated one from the Alexandria database"}, "ground_state": {"method": "r²SCAN+U", "program": "dft", "energy_above_hull_meV_per_atom": 26, "magnetic_order": "antiferromagnetic"}, "notes_on_the_results": {"notes": ["Electrons: 25.1 mₑ along c, 35.9 along a and 1600 along b, with a harmonic mean of 43.9. Their density-of-states mass, with all bands and valleys, is 27.0 mₑ. At the edge's own wavevector, the next band of its spin lies 0.01 eV higher. Among the states within 0.1 eV of the edge, that vertical distance falls to zero.", "Holes: 74 mₑ along c, 400 along a and 31000 along b, with a harmonic mean of 190. Their density-of-states mass, with all bands and valleys, is 22.7 mₑ. At the edge's own wavevector, the next band of its spin lies 0.25 eV lower. Among the states within 0.1 eV of the edge, that vertical distance falls to about 0.22 eV.", "The magnetic cell is twice as large as the crystal's primitive cell. That folds the bands, so the next band can be the same one, brought from another wavevector.", "The remaining notes are on the crystal's structure and ground state.", "Another structure of this formula, one from the Materials Project in space group C2/m, lies 12 meV per atom below the crystal.", "In rougher runs, whose k-points may differ, another magnetic order lies only 1.9 meV per Fe above the one that is given, and has a gap in r²SCAN+U that is about 0.5 eV narrower.", "In its magnetic order, a distortion shifts atoms by up to 0.04 Å, which is averaged out in the structure that is given."], "on_the_method": {"known_error": "We have no test on magnets or on bands as narrow as its electrons' and holes', whose masses depend strongly on the functional and the U, and whose real carriers often hop as small polarons."}}, "run_times": {"this_property": ["r²SCAN+U single point with band energies, 4 runs (36 atoms, 120 k-points, spin-polarised): from 52 s (bands at 31 k-points) to 6.0 min (bands at 320 k-points) on 16 vCPUs (AMD EPYC), summing to 15 min.", "BoltzTraP2, band interpolation and Boltzmann transport (36 atoms, 16 bands, 42 irreducible k-points): 5 s on 4 vCPUs (Intel Xeon).", "Together these used 3.9 vCPU-hours."]}}